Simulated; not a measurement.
{"formula": "Co2CrGa", "space_group": "P4/mmm", "property": "orbital make-up of the electronic states", "method": {"name": "r²SCAN, with Löwdin's projections of the states", "program": "our DFT code", "known_error": "In our tests on 61 crystals, our DFT code and VASP agreed within 0.05 eV on a centre and 1 point on a share nine times in ten, but another choice of orbitals often changes a share by 10 to 60% of itself, and typically moves a centre by 0.1 eV, or by 0.3 for an early metal's d and 0.7 for a metal's p."}, "notes": ["Our DFT code projects the states on free atoms' orbitals, made orthogonal by Löwdin's method, and our own script averages over energy, so counts and shares are approximate.", "A shell's centre is the mean energy of the middle 80% of its filled states, over all its element's atoms, and its marks are the means around their 10% and 90% points. Its count includes its share of the bonds, so a formally empty shell has one too.", "Energies are from the Fermi level, and states are counted down to −12 eV, or −17 for Cr 3d, Ga 4s and Ga 4p. A shell may have gaps between its marks, so its centre is a mean and needn't be a level. Weight in a distant band can pull a mark far out, and the centre too.", "Densities of states are of both spins, and are converged to about 5%, except beside narrow peaks and in dips. Those at the Fermi level are averaged over about 0.1 eV, so beside a steep edge they take in its tail.", "The rest of the states lies in shells that aren't named, such as most elements' outer s, or in no orbital, as between the atoms. Most metals' empty p shells aren't projected on, so their neighbours' counts and shares take in part of that weight.", "The remaining notes are on the crystal's structure and ground state.", "r²SCAN puts the magnetic metals Cr, Fe and Co too low in energy beside many of their compounds, so one that has been made can seem unstable, most of all where that element is among its competing phases.", "r²SCAN can give a metal moments that are too large, or that the real one lacks, and can choose the wrong order."], "caution": "The crystal's structure or ground state is in some doubt; see the notes after the results.", "values": {"filled_shells": {"Co 3d": {"electrons_per_atom": 7.9, "centre_eV": -2.0, "lower_mark_eV": -3.9, "upper_mark_eV": -0.6}, "Cr 3d": {"electrons_per_atom": 5.1, "centre_eV": -2.08, "lower_mark_eV": -4.3, "upper_mark_eV": -0.4}, "Ga 4s": {"electrons_per_atom": 1.1, "centre_eV": -7.54, "lower_mark_eV": -10.5, "upper_mark_eV": -3.6}, "Ga 4p": {"electrons_per_atom": 2.5, "centre_eV": -4.2, "lower_mark_eV": -8.3, "upper_mark_eV": -1.3}}, "states_at_the_fermi_level_per_eV_per_atom": 0.65, "mean_states_per_eV_per_atom_in_ranges_from_the_fermi_level": {"−1.5 to 0 eV": 1.31, "−0.3 to 0 eV": 0.76, "0 to 0.3 eV": 0.5, "0 to 1.5 eV": 0.56}, "shares_at_the_fermi_level_percent": {"Cr 3d": 52, "Co 3d": 37, "Ga 4p": 4, "Ga 4s": 1, "the rest": 6}, "states_at_the_fermi_level_per_eV_per_atom_of_its_element": {"Co 3d": 0.48, "Cr 3d": 1.34, "Ga 4s": 0.026, "Ga 4p": 0.11}}, "structure": {"cell": {"a": 2.858, "c": 5.632}, "sites": [["Co", "2g", 0, 0, 0.2424], ["Cr", "1c", 0.5, 0.5, 0], ["Ga", "1d", 0.5, 0.5, 0.5]], "relaxed_in": "r²SCAN", "starting_structure": "a calculated one from the Alexandria database"}, "ground_state": {"method": "r²SCAN", "program": "our DFT code", "energy_above_hull_meV_per_atom": 69, "magnetic_order": "ferromagnetic"}, "notes_on_the_results": {"notes": ["Within 1.5 eV of the Fermi level the density of states, per eV and atom and averaged over about 0.1 eV, is highest (1.95) at −0.65 eV. Within 1.5 eV of the Fermi level it is lowest (0.28) at +0.45 eV.", "The remaining notes are on the crystal's structure and ground state.", "The crystal's relaxation moved far from the starting structure.", "Another structure of this formula, a measured one (COD 1524165) in space group Fm-3m, lies 34 meV per atom below the crystal."]}, "run_times": {"this_property": ["Our DFT code, r²SCAN single point with density of states (4 atoms, 1,008 k-points, 6,348-point k-mesh for the density of states, spin-polarised): 1.7 min on 4 vCPUs (Intel Xeon)."]}}